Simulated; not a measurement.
{"formula": "Na2CdOTe", "space_group": "P4/mmm", "property": "Bader charges", "method": {"name": "r²SCAN, with Bader's analysis of the density", "program": "our DFT code", "known_error": "In our tests on over 100 crystals, our DFT code's and VASP's mean charges of an element differed by 0.01 e in the median, and by about 0.3 e at most, in perchlorates, where our DFT code's match a calculation with all the electrons."}, "notes": ["A Bader charge is not an oxidation state: in a salt it's usually smaller, and in an alloy it also counts how the atoms share the space.", "Our own script averages the atoms' charges, and gives any maximum of the density on a bond between two like atoms of a non-metal or metalloid to those atoms.", "The values leave out spin–orbit coupling.", "The remaining notes are on the crystal's structure and ground state.", "The ground state's two gaps alone don't show whether spin–orbit coupling has inverted the bands.", "The gap of an oxide of Zn, Cd, In or tetravalent Sn in r²SCAN is often half the real one."], "values": {"mean_charges_e": {"Na": 0.84, "Cd": 0.91, "O": -1.36, "Te": -1.23}, "mean_basin_volumes_Å3": {"Na": 8.5, "Cd": 19.2, "O": 16.1, "Te": 44.3}}, "structure": {"cell": {"a": 4.654, "c": 4.461}, "sites": [["Na", "2e", 0, 0.5, 0.5], ["Cd", "1a", 0, 0, 0], ["O", "1b", 0, 0, 0.5], ["Te", "1c", 0.5, 0.5, 0]], "relaxed_in": "r²SCAN", "starting_structure": "a calculated one from the Alexandria database"}, "ground_state": {"method": "r²SCAN", "program": "our DFT code", "energy_above_hull_meV_per_atom": 39, "magnetic_order": "none"}, "run_times": {"this_property": ["Our DFT code, r²SCAN single point with Bader charges (5 atoms, 384 k-points): 11 s on 4 vCPUs (Intel Xeon)."]}}